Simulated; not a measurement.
{"formula": "YCo3O6", "space_group": "C2/m", "property": "point defect", "of": {"defect": "interstitial O"}, "method": {"name": "r²SCAN supercell at one k-point, searched from several starting structures in PBEsol, corrected for its size, and set against HSE06's band edges", "program": "VASP 6.6.1, with our DFT code for the band edges and the permittivity, and pydefect 0.10.1 for the correction"}, "notes": ["Charges from 0 to −2 were calculated, in a supercell of 80 atoms whose images lie 9.8 Å apart. There, at one mean-value k-point, away from Γ, VASP relaxed nine defect structures with PBEsol, and then, with r²SCAN, the best at each charge that the defect held. A relaxation stops, often at its first step in the second functional, once it is predicted to gain under 4 meV more in the first or 8 meV in the second, and that gain is counted. One that runs out of steps may have up to 50 meV left. The size correction (after Kumagai and Oba) uses a static permittivity of 11.2 to 11.6 by axis.", "By these energies the crystal can't form from O₂ at 1000 K and 1 bar (−1.10 eV for O), so, of the growths that its competing phases allow, the one that needs the least of that gas is taken, whether or not it is the best. These energies put the crystal 5 meV per atom above its competing phases of other formulas, which is within the functional's error, so it is taken as level with them, which narrows the chemical potentials' range or fixes them. From its element at 0 K, whatever else that would form, it costs 0.78 eV less.", "The remaining notes are on the crystal's structure and ground state.", "The gap in r²SCAN is typically 20 to 30% too narrow, by our tests."], "structure": {"cell": {"a": 4.881, "b": 8.448, "c": 5.452, "beta": 107.28}, "sites": [["Y", "2a", 0, 0, 0], ["Co", "2d", 0, 0.5, 0.5], ["Co", "4h", 0, 0.1682, 0.5], ["O", "4i", 0.2277, 0, 0.6907], ["O", "8j", 0.2319, 0.3345, 0.6928]], "relaxed_in": "r²SCAN", "starting_structure": "a guess, made by putting other elements into another crystal's structure, and relaxing or resizing it with learned potentials"}, "values": {"host_band_gap_eV": 4.17, "stable_charges": [0, -1, -2], "further_charges_may_be_stable": true, "transition_levels": [{"charges": "0/-1", "above_valence_band_eV": 2.09, "below_conduction_band_eV": 2.08}, {"charges": "-1/-2", "above_valence_band_eV": 2.69, "below_conduction_band_eV": 1.48}], "formation_energy_with_fermi_level_at_valence_band_top_eV": {"0": 2.4, "-1": 4.49, "-2": 7.18}, "formation_energy_with_fermi_level_in_mid_gap_eV": 2.4, "growth_for_these_energies": {"chemical_potentials_from_elements_at_0_K_eV": {"O": -0.78}, "in_equilibrium_with": ["the phases into which the crystal would decompose, in its place", "solid Co₂O₃ (structure by analogy)", "solid Co₃O₄ from the Materials Project"]}, "unpaired_electrons": {"0": 0, "-1": 1, "-2": 0}, "capture_of_a_carrier": {"charge_before": -1, "captures": "hole", "zero_phonon_line_eV": 2.09, "relaxation_energy_eV": 0.43, "mean_phonon_energy_meV": 35, "huang_rhys_factor": 12.3, "classical_barrier_to_nonradiative_capture_eV": 1.59, "emission_peak_if_radiative_eV": 1.66, "emission_width_at_300_K_eV": 0.38}}, "ground_state": {"method": "r²SCAN", "program": "our DFT code", "energy_above_hull_meV_per_atom": 5, "magnetic_order": "none"}, "notes_on_the_results": {"notes": ["Aligned by the mean electrostatic potential, HSE06's valence-band top lies 1.58 eV below r²SCAN's, and its conduction-band bottom 0.77 eV above r²SCAN's, whose gap is 1.82 eV with the supercell's settings. Unless it is said below, a deep level stays put while those edges move, so its depth changes by that edge's shift.", "At a charge of −2, it has 3 Y at 2.26 Å and 6 O at 2.49 Å. At a charge of −1, with one unpaired electron and 59% of the atoms' spin on one O, it has 2 O at 2.08 Å and 2 Y at 2.20 Å. At a charge of 0, it has 2 O at 1.93 Å and 2 Y at 2.28 Å.", "At a charge of −1 the defect can capture a hole from the valence-band top, which frees 2.09 eV. The atoms then move, by 2.8 amu^½ Å in mass-weighted distance, and give 0.43 eV to phonons, so the emission peaks at 1.66 eV. Of that relaxation, 0.12 eV is the correction for the cell's size, mostly for the ions' polarisation beyond it. The motion and its forces are only those within the cell. By the forces that set off that motion, the phonons' mean energy is 35 meV, and so the Huang–Rhys factor is 12. That makes the band 0.29 eV wide at half its height in the cold, and 0.38 eV at 300 K. The two states' parabolas cross 1.6 eV up, which is the classical barrier to capture without light. Any error in HSE06's gap passes into these energies. Stiff modes rule the phonons' mean energy, so the Huang–Rhys factor is a lower bound. In our tests in GaN, this method's emission peaks were 0.15 to 0.9 eV too low.", "No run was made at a positive charge, since the search stops where PBEsol shows no level of the defect's own for more holes, so such a state isn't ruled out.", "With the Fermi level less than 0.58 eV below the conduction-band bottom its energy is below zero, so it would form until it had pushed the Fermi level back.", "Each charge's spin was chosen at a k-point that splits degenerate levels, and in PBEsol unless another came close there, so a higher one may be the true one. Only its likeliest places were calculated, so a lower one may have been missed. Only the nearest neighbours are listed, so longer bonds may be left out. The host's Co may turn high-spin beside a defect, which wasn't sought, so lower states may have been missed. HSE06 may make the gap of a non-magnetic compound of Co far too wide, as it does pyrite's by over 1 eV, so levels may lie nearer one edge or both than is given. The edges' error also passes into the formation energies of charged states, and of those with a shallow or localised carrier."], "on_the_method": {"known_error": "This sort of defect wasn't checked systematically, but donors' levels deeper than 0.1 eV were 0.4 eV from measured ones on average, and anion vacancies' 0.6 eV; formation energies were 0.5 eV off for Schottky and Frenkel pairs, nearly all in halides, and a like calculation of neutral oxygen vacancies was 0.8 eV off."}}, "run_times": {"this_property": ["Our DFT code, r²SCAN single point (10 atoms, 100 k-points): 6 s on 4 vCPUs (Intel Xeon).", "Our DFT code, HSE06 single point with band energies (10 atoms, 100 k-points, bands at 9 k-points): 79 s on 16 vCPUs (Intel Xeon).", "Our DFT code, r²SCAN single point with band energies (10 atoms, 180 k-points, bands at 4 k-points): 9 s on 4 vCPUs (Intel Xeon).", "Our DFT code, r²SCAN DFPT Γ-point phonons, permittivity and Born charges with their ground state (10 atoms, 180 k-points, further k-points of its own for the field's response): 33 s on 16 vCPUs (Intel Xeon).", "pydefect, finite-size charge corrections, 10 runs: 2 to 3 s each on 4 vCPUs (AMD EPYC), summing to 21 s.", "Its runs, timed or not, include those on the perfect crystal, and any on an element, but not those behind its hull of competing phases."]}}